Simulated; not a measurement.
{"material": "amorphous Si₇₃Zr₁₂Ti₉B₆ oxide", "nominal_atomic_percent": {"B": 2.02, "O": 66.33, "Si": 24.58, "Ti": 3.03, "Zr": 4.04}, "how_its_cells_were_made": "The learned potential PET-MAD-S 1.6 cooled 6 melts of about 100 atoms (starting temperature 4200 to 4500 K) at 110 to 120 K/ps, with its pressure corrected to DFT's, to 45% of their starting temperature, and then to 300 K in a few ps. VASP, in r²SCAN+rVV10 without spin, then relaxed each glass's atoms and volume at 0 K. Springs kept the hot anions from pairing. So fast a quench leaves more disorder than a real glass has, and the composition may really crystallise or unmix.", "cell": "Number 6 of 6. One cell's values scatter about the glass's.", "atoms_in_the_cell": {"B": 2, "O": 67, "Si": 25, "Ti": 3, "Zr": 4}, "structure": {"method": "A learned potential's quench, last relaxed in r²SCAN+rVV10 by our DFT code.", "cubic_cell_side_angstrom": 11.487, "positions_angstrom": {"B": [[0.99, 4.11, 2.86], [8.44, 7.56, 0.88]], "O": [[9.0, 8.87, 3.52], [0.98, 4.36, 1.51], [3.55, 8.69, 1.89], [9.1, 7.76, 8.43], [6.28, 9.17, 3.74], [9.75, 7.86, 1.24], [0.85, 11.32, 10.72], [5.77, 4.02, 4.08], [0.25, 6.83, 8.06], [4.7, 10.96, 2.43], [10.57, 1.76, 7.93], [5.13, 5.65, 1.57], [6.76, 0.83, 11.02], [3.34, 4.08, 0.39], [5.14, 5.24, 10.35], [1.38, 4.82, 10.32], [6.8, 0.17, 7.18], [7.68, 4.2, 2.3], [2.1, 10.94, 1.99], [8.16, 6.22, 6.63], [7.31, 11.1, 2.45], [2.67, 5.59, 6.79], [8.14, 6.72, 11.33], [8.44, 9.03, 6.31], [7.4, 8.08, 1.6], [0.4, 3.91, 7.57], [4.91, 10.03, 6.59], [5.85, 0.1, 4.69], [11.16, 9.89, 2.3], [7.26, 6.82, 3.87], [8.23, 2.15, 9.19], [1.71, 1.71, 8.29], [1.39, 2.37, 11.28], [6.16, 4.68, 7.92], [10.5, 6.48, 10.26], [10.41, 1.59, 10.55], [4.08, 0.22, 9.34], [4.43, 1.21, 6.62], [10.32, 2.65, 4.43], [6.45, 7.97, 7.55], [7.75, 2.29, 4.21], [9.26, 11.26, 8.83], [1.4, 8.47, 0.36], [3.6, 3.9, 8.61], [0.85, 1.91, 5.89], [6.11, 2.1, 2.2], [2.44, 9.55, 9.37], [4.92, 9.2, 9.13], [5.58, 2.66, 9.41], [8.73, 2.06, 1.31], [8.62, 5.01, 9.22], [11.25, 7.53, 3.44], [7.16, 3.41, 11.27], [9.47, 4.51, 0.25], [8.61, 3.34, 6.45], [3.33, 6.74, 0.04], [0.81, 5.11, 3.8], [0.4, 0.41, 3.87], [11.1, 8.95, 9.49], [3.86, 10.35, 11.47], [1.87, 7.31, 4.99], [4.29, 6.48, 4.79], [2.04, 6.76, 2.35], [9.18, 0.75, 5.73], [3.8, 7.83, 7.01], [11.41, 0.86, 1.39], [1.17, 2.83, 3.33]], "Si": [[0.28, 1.2, 11.35], [9.64, 1.3, 9.17], [3.86, 10.2, 9.85], [8.03, 7.74, 7.19], [1.73, 3.93, 0.13], [5.11, 4.26, 9.07], [0.3, 1.96, 4.38], [10.6, 7.5, 8.99], [0.55, 11.25, 2.4], [5.47, 0.02, 6.27], [10.32, 8.55, 2.62], [6.95, 2.21, 10.2], [3.53, 10.27, 1.57], [6.81, 3.14, 3.24], [1.12, 6.7, 3.68], [6.0, 10.72, 3.35], [7.53, 8.27, 3.23], [3.16, 6.81, 5.9], [4.26, 5.41, 0.24], [5.02, 8.74, 7.56], [9.17, 5.67, 10.61], [0.5, 2.32, 7.42], [8.33, 3.6, 0.92], [8.97, 2.28, 5.26], [2.56, 7.65, 1.13]], "Ti": [[7.96, 4.68, 7.54], [7.24, 1.01, 1.31], [1.0, 9.56, 10.43]], "Zr": [[1.49, 5.29, 8.36], [3.66, 1.8, 8.32], [5.58, 5.87, 3.48], [8.58, 10.9, 7.0]]}}, "density": {"method": "The volume that VASP's r²SCAN+rVV10 gave after the learned potential's quench.", "known_error": "It was 4% from the measured density (root mean square) in 45 oxide glasses and dense films.", "g_per_cm3": 2.52}, "thermal_conductivity": {"method": "Calculated by the harmonic theory of Allen and Feldman, in r²SCAN+rVV10 without spin, by our plane-wave PAW DFT code. That relaxed the cell's atoms again at its volume, to 0.003 eV/Å, and found its force constants by perturbation theory, at 500 eV and Γ. They were interpolated to 4×4×4 wavevectors, with the long-ranged forces of the Born charges. A mode's diffusivity sums its couplings to the others by the heat flux, and we gave that sum's delta function a Gaussian's standard deviation of 1.4 meV, which is four spacings of the lower half of the modes. The modes have Bose–Einstein statistics, and the structure is frozen at every temperature. Anharmonicity, the long free paths of sound waves, any electrons' heat and a film's interfaces are left out.", "known_error": "It usually reads low, and it failed its check on films. For about 55 bulk oxide glasses at room temperature, it gave a median 0.8 of the measured value, and 0.65 to 1.1 for eight in ten. About a quarter of those were measured as diffusivities, which we multiplied by our own heat capacities. For 19 oxide and nitride films the median was 0.8 too, but that range was 0.5 to 1.6, and it predicted the changes between one laboratory's films no better than assuming none. In–Zn and In–Ga–Zn oxides read 0.45 to 0.75, and no oxide of Hf or Zr could be checked. Other temperatures are nearly unchecked, and the cold values can be much lower still, as Si₃N₄'s was at 100 K.", "at_300_k_w_per_m_k": 0.746, "along_x_y_and_z_at_300_k_w_per_m_k": [0.656, 0.768, 0.814], "by_temperature_w_per_m_k": {"100 K": 0.409, "150 K": 0.54, "200 K": 0.63, "250 K": 0.695, "300 K": 0.746, "400 K": 0.818, "500 K": 0.864, "600 K": 0.896}}, "dielectric_response": {"method": "Perturbation theory in r²SCAN+rVV10 by our DFT code, on a shifted 2×2×2 mesh, with the ions' part from the harmonic modes at Γ. One soft mode can dominate that part in a cell.", "known_error": "These weren't themselves checked against measurements. In 356 oxide cells both constants were a median 2% above those of a method in VASP, whose static constant erred by about 25% against measured oxides. That one was 1.6 to 1.8 times too high for five of nine films with much La or Zr, and only 0.4 to 0.6 of the four highest measured constants, those of Nb₂O₅, SrTa₂O₆, LaLuO₃ and a bismuth borate.", "electronic_dielectric_constant": 2.44, "static_dielectric_constant": 4.94, "mean_born_charges_e": {"B": 2.21, "O": -1.74, "Si": 3.4, "Ti": 3.57, "Zr": 4.12}}, "run_times": ["r²SCAN+rVV10 relaxation, perturbation theory with a field and Allen–Feldman sums in our DFT code (101 atoms): 506 s on 16 vCPUs (AMD EPYC)."]}